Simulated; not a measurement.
{"material": "amorphous SiO₂/largely crystalline HfO₂ with an oxide layer of 50% Ra and 50% Zr", "family": "dipole layers between amorphous silica and largely crystalline hafnia", "design": {"dopant": "Zr", "codopant": "Ra", "share": 50}, "added_cations_1e14_per_cm2": {"Ra": 3.63, "Zr": 3.63}, "method": "Learned potentials made this structure. NEP89 quenched the two films, and PET-MAD relaxed them, and then, with every mass set to 25 u, melted the middle of the stack at 5000 K, held it at 3200 K for 4.5 ps, cooled it to 1400 K in 9 ps and then to 100 K, and relaxed it. r²SCAN at 500 eV (PAW, Γ point, dipole correction) then relaxed it for up to 12 steps, towards 0.12 eV/Å. Atoms tagged 0 stayed where the potentials put them, and those tagged 2 moved as one body. The undoped stacks' and crystalline oxides' values were calculated beforehand in the DFT code, with the same PAW files. A threshold shift is the vacuum step of a blank, which is the same stack with a layer of HfO₂, less this stack's.", "check_against_measurements": "This method missed its check: for six elements, differences between mean shifts were 0.32 V off, where 0.25 was allowed and predicting no change gives 0.44. That supports a large change's direction, and not its size. The other quantities are unchecked. No measured shift was compared for Ra. No measured shift was compared for Zr.", "limits": "There is no silicon channel, gate metal or fixed charge, and the layer was put at the interface by hand. The potentials have no explicit long-range electrostatics. PET-MAD's energies favour large dipoles more than r²SCAN's do, so it probably exaggerates differences between layers. The slab's free faces can set its gap. The melt's height is fixed by an assumed volume for each oxide, which the added thickness mostly repeats.", "note": "This is one small glass. Its step scatters from glass to glass by 0.6 to 1.2 V, depending on the layer, so only the mean of many is a prediction. A state's shares are as the DFT code divides it among the atoms, and another division would give other shares.", "zero_of_the_shifts": "The blank only adds HfO₂ to HfO₂, which should shift nothing, yet its vacuum step lies 0.26 ± 0.05 V from that of the stack with no layer, for an unknown cause. So the zero of these shifts is unsure by about that much, and those from the blank were mostly more negative than the measured ones.", "threshold_shift_of_all_cells_V": {"mean": -0.737, "standard_error": 0.071, "cells": 128, "mean_from_the_stack_with_no_layer": -0.472}, "r2SCAN": {"vacuum_step_hafnia_less_silica_eV": -0.651, "slab_gap_eV": 4.079, "highest_filled_state_shares": {"O": 0.93, "Si": 0.0, "Hf": 0.03, "Zr": 0.01, "Ra": 0.02}, "lowest_empty_state_shares": {"O": 0.41, "Si": 0.0, "Hf": 0.57, "Zr": 0.01, "Ra": 0.0}, "threshold_shift_V": -0.957, "largest_force_left_eV_per_angstrom": 0.095, "dopants": {"Ra": {"effective_coordination_number": 5.44, "oxygen_bond_angstrom": 2.78, "share_of_its_oxygens_on_Si": 0.15, "share_of_its_oxygens_on_Hf": 0.8}, "Zr": {"effective_coordination_number": 4.77, "oxygen_bond_angstrom": 2.036, "share_of_its_oxygens_on_Si": 0.17, "share_of_its_oxygens_on_Hf": 0.78}}, "Si_O_Si_bridges": 46, "oxygens_on_one_Si": 4, "O_O_bonds": 0}, "structure_from_the_learned_potentials": {"cell_angstrom": [10.5, 10.5, 29.0], "elements": "O O O Si O Si O Si O O O Si Si O Si O Si O O Si O O O Si Si O O O Si Si O Si O Si O Si O Si O Si O O Si O Si O O O O Si O O O O O O O O O O Si O Si O Si O O O O O Si O Hf Hf O Hf O O O O O O Hf O Hf Hf O Hf O Hf O O O O O Hf Hf Hf O O Hf O Hf O O O O Hf Hf O O O Hf O O O Hf O O Hf O O O Hf O O O O O O Hf O Hf O O O Hf O O Hf O O Hf O Zr O Zr Ra Zr Ra O O O O O O Ra Ra O O O O Zr O", "tags": "11101001101000111110100100000011100101010110010010110101001111001000111022211212212212111122111211121212112121212212112221222121211121221212122111111111111111111111", "positions_angstrom": [[2.531, 5.862, 9.714], [1.882, 2.735, 13.129], [4.594, 0.336, 9.64], [3.048, 6.274, 8.246], [5.602, 5.891, 9.754], [3.704, 4.766, 5.78], [3.866, 1.414, 7.291], [5.242, 0.455, 11.137], [0.197, 8.739, 11.775], [5.513, 8.206, 5.166], [6.202, 7.028, 12.113], [8.765, 9.824, 6.098], [5.03, 0.634, 8.108], [2.208, 0.648, 5.342], [1.808, 9.06, 11.492], [6.728, 1.013, 10.983], [5.631, 7.198, 8.772], [8.175, 8.575, 11.435], [8.66, 1.71, 9.559], [8.962, 6.721, 6.29], [1.541, 5.113, 12.081], [8.94, 5.704, 7.569], [10.147, 10.12, 5.254], [2.642, 6.044, 11.296], [7.987, 1.631, 8.085], [7.657, 6.452, 5.319], [0.04, 3.918, 8.727], [5.44, 9.821, 7.216], [5.764, 9.775, 5.609], [8.961, 4.293, 8.366], [5.509, 9.473, 11.782], [6.576, 8.399, 11.265], [0.863, 1.333, 8.98], [3.611, 1.467, 5.691], [2.461, 5.691, 5.178], [5.562, 5.674, 11.356], [8.666, 0.412, 7.288], [8.231, 1.527, 11.111], [1.766, 6.825, 7.424], [0.82, 10.214, 8.898], [6.324, 6.992, 7.363], [8.234, 4.454, 9.821], [1.474, 3.485, 11.784], [6.371, 1.542, 8.158], [6.106, 6.777, 5.758], [9.212, 0.402, 11.733], [8.414, 3.063, 7.436], [5.112, 5.533, 5.355], [1.902, 9.568, 9.947], [1.471, 6.856, 5.815], [6.386, 8.302, 9.661], [9.885, 9.628, 9.478], [4.819, 0.511, 5.014], [2.446, 7.584, 11.703], [8.879, 8.308, 6.695], [6.476, 4.461, 11.771], [3.632, 4.993, 7.401], [3.628, 3.132, 5.368], [4.054, 5.511, 11.885], [0.078, 2.916, 11.141], [9.457, 9.477, 11.034], [7.297, 8.802, 14.583], [1.202, 9.896, 5.761], [1.726, 8.403, 5.281], [8.097, 4.343, 11.467], [1.096, 9.805, 7.365], [4.09, 7.516, 8.444], [7.354, 10.024, 5.282], [8.936, 5.366, 12.312], [2.239, 3.21, 10.326], [0.773, 2.8, 9.632], [10.402, 6.494, 5.548], [4.114, 9.34, 23.552], [9.371, 9.335, 23.564], [5.261, 0.587, 23.986], [5.692, 7.292, 18.497], [9.375, 4.087, 20.197], [0.335, 2.335, 22.168], [2.654, 0.1, 15.405], [5.586, 5.839, 22.167], [5.257, 4.09, 23.981], [4.096, 3.651, 19.854], [4.11, 5.837, 23.551], [8.117, 2.335, 21.981], [3.951, 1.473, 16.795], [1.452, 0.587, 22.45], [6.69, 4.136, 20.378], [1.366, 7.607, 18.163], [9.176, 0.063, 19.428], [8.077, 5.591, 19.972], [0.338, 9.337, 22.169], [8.112, 5.839, 21.98], [3.99, 2.34, 15.026], [9.817, 6.375, 19.074], [4.161, 1.065, 19.239], [1.447, 7.586, 22.446], [5.756, 2.512, 19.376], [2.469, 2.245, 19.697], [7.096, 7.485, 20.289], [2.821, 0.592, 23.925], [3.49, 9.425, 19.888], [0.014, 7.582, 23.979], [3.321, 5.552, 19.82], [5.256, 7.588, 23.983], [1.665, 4.136, 20.311], [5.097, 10.365, 16.35], [8.075, 0.588, 23.943], [6.071, 7.095, 14.596], [4.111, 2.337, 23.554], [5.535, 9.323, 19.099], [2.86, 5.834, 21.963], [0.184, 2.366, 18.958], [1.448, 4.085, 22.447], [2.866, 9.348, 21.964], [6.828, 0.836, 20.362], [5.592, 9.34, 22.172], [8.888, 2.019, 19.965], [1.872, 5.642, 18.313], [2.817, 4.088, 23.92], [9.369, 2.333, 23.564], [0.332, 5.834, 22.164], [7.705, 2.516, 18.545], [8.072, 7.588, 23.937], [6.702, 4.088, 22.463], [0.014, 4.084, 23.982], [7.248, 5.909, 18.143], [2.864, 2.335, 21.963], [10.322, 8.137, 17.003], [2.818, 7.589, 23.915], [1.87, 0.441, 20.329], [7.519, 9.483, 19.761], [1.748, 7.798, 20.15], [9.366, 5.833, 23.563], [4.412, 1.299, 12.195], [8.071, 4.086, 23.937], [8.121, 9.345, 21.981], [0.227, 4.433, 18.737], [0.018, 0.584, 23.984], [4.254, 7.425, 20.014], [6.706, 0.588, 22.467], [2.3, 7.374, 16.295], [5.591, 2.337, 22.173], [6.701, 7.588, 22.464], [7.738, 8.599, 17.853], [8.872, 6.714, 17.123], [2.383, 2.408, 17.645], [3.051, 1.189, 13.621], [3.266, 4.893, 15.805], [7.018, 9.763, 16.232], [0.053, 0.433, 17.105], [5.6, 5.248, 14.89], [9.86, 4.844, 16.942], [5.479, 7.79, 16.506], [8.064, 6.415, 15.344], [8.193, 0.776, 16.083], [2.264, 10.094, 12.591], [10.068, 6.96, 13.723], [7.453, 3.508, 15.794], [4.495, 5.734, 18.178], [8.248, 2.817, 12.042], [4.276, 7.946, 14.232], [5.361, 2.719, 17.424], [3.615, 8.793, 15.857], [2.709, 9.214, 18.046]]}, "structure_after_r2SCAN": {"cell_angstrom": [10.5, 10.5, 29.0], "elements": "O O O Si O Si O Si O O O Si Si O Si O Si O O Si O O O Si Si O O O Si Si O Si O Si O Si O Si O Si O O Si O Si O O O O Si O O O O O O O O O O Si O Si O Si O O O O O Si O Hf Hf O Hf O O O O O O Hf O Hf Hf O Hf O Hf O O O O O Hf Hf Hf O O Hf O Hf O O O O Hf Hf O O O Hf O O O Hf O O Hf O O O Hf O O O O O O Hf O Hf O O O Hf O O Hf O O Hf O Zr O Zr Ra Zr Ra O O O O O O Ra Ra O O O O Zr O", "tags": "11101001101000111110100100000011100101010110010010110101001111001000111022211212212212111122111211121212112121212212112221222121211121221212122111111111111111111111", "positions_angstrom": [[2.49, 5.831, 9.68], [1.871, 2.721, 13.137], [4.598, 0.312, 9.624], [3.048, 6.274, 8.246], [5.585, 5.852, 9.689], [3.704, 4.766, 5.78], [3.866, 1.414, 7.291], [5.256, 0.422, 11.12], [0.202, 8.721, 11.765], [5.513, 8.206, 5.166], [6.192, 6.965, 12.025], [8.765, 9.824, 6.098], [5.03, 0.634, 8.108], [2.208, 0.648, 5.342], [1.804, 9.019, 11.451], [6.758, 0.938, 10.962], [5.63, 7.191, 8.771], [8.171, 8.567, 11.399], [8.665, 1.701, 9.553], [8.962, 6.721, 6.29], [1.51, 5.09, 12.05], [8.94, 5.704, 7.569], [10.147, 10.12, 5.254], [2.619, 6.005, 11.264], [7.987, 1.631, 8.085], [7.657, 6.452, 5.319], [0.04, 3.918, 8.727], [5.44, 9.821, 7.216], [5.764, 9.775, 5.609], [8.961, 4.293, 8.366], [5.491, 9.436, 11.762], [6.578, 8.373, 11.259], [0.858, 1.327, 8.964], [3.611, 1.467, 5.691], [2.461, 5.691, 5.178], [5.541, 5.615, 11.29], [8.666, 0.412, 7.288], [8.241, 1.502, 11.106], [1.766, 6.825, 7.424], [0.809, 10.206, 8.899], [6.324, 6.992, 7.363], [8.204, 4.429, 9.785], [1.466, 3.457, 11.784], [6.371, 1.542, 8.158], [6.106, 6.777, 5.758], [9.239, 0.393, 11.729], [8.414, 3.063, 7.436], [5.112, 5.533, 5.355], [1.899, 9.526, 9.904], [1.471, 6.856, 5.815], [6.385, 8.292, 9.648], [9.878, 9.626, 9.473], [4.819, 0.511, 5.014], [2.433, 7.543, 11.666], [8.879, 8.308, 6.695], [6.438, 4.386, 11.672], [3.632, 4.993, 7.401], [3.628, 3.132, 5.368], [4.032, 5.45, 11.8], [0.069, 2.893, 11.138], [9.46, 9.456, 11.036], [7.266, 8.675, 14.317], [1.202, 9.896, 5.761], [1.726, 8.403, 5.281], [8.065, 4.321, 11.43], [1.096, 9.805, 7.365], [4.09, 7.516, 8.444], [7.354, 10.024, 5.282], [8.892, 5.379, 12.226], [2.232, 3.18, 10.327], [0.764, 2.788, 9.631], [10.402, 6.494, 5.548], [4.124, 9.163, 23.354], [9.381, 9.158, 23.366], [5.271, 0.41, 23.788], [5.698, 7.128, 18.31], [9.369, 3.908, 19.998], [0.345, 2.158, 21.97], [2.649, -0.009, 15.287], [5.596, 5.662, 21.969], [5.267, 3.912, 23.783], [4.082, 3.477, 19.676], [4.12, 5.659, 23.354], [8.127, 2.158, 21.783], [3.979, 1.257, 16.708], [1.462, 0.41, 22.252], [6.688, 3.972, 20.195], [1.363, 7.435, 17.898], [9.154, -0.11, 19.202], [8.081, 5.414, 19.78], [0.348, 9.159, 21.971], [8.122, 5.661, 21.782], [4.096, 2.175, 14.936], [9.811, 6.194, 18.887], [4.144, 0.899, 18.991], [1.457, 7.408, 22.248], [5.76, 2.356, 19.198], [2.443, 2.081, 19.488], [7.102, 7.316, 20.102], [2.831, 0.414, 23.727], [3.464, 9.218, 19.681], [0.024, 7.404, 23.781], [3.314, 5.39, 19.622], [5.266, 7.41, 23.785], [1.657, 3.973, 20.118], [5.121, 10.188, 16.12], [8.085, 0.41, 23.745], [6.081, 6.923, 14.432], [4.121, 2.159, 23.356], [5.511, 9.154, 18.913], [2.87, 5.656, 21.765], [0.198, 2.203, 18.775], [1.458, 3.908, 22.249], [2.876, 9.17, 21.766], [6.819, 0.665, 20.164], [5.602, 9.162, 21.974], [8.898, 1.843, 19.754], [1.874, 5.477, 18.113], [2.827, 3.911, 23.722], [9.379, 2.155, 23.366], [0.342, 5.657, 21.966], [7.704, 2.38, 18.367], [8.082, 7.41, 23.739], [6.712, 3.91, 22.265], [0.024, 3.906, 23.784], [7.231, 5.722, 17.971], [2.874, 2.157, 21.765], [10.284, 7.973, 16.792], [2.828, 7.412, 23.717], [1.879, 0.269, 20.134], [7.514, 9.316, 19.549], [1.769, 7.634, 19.918], [9.376, 5.656, 23.365], [4.429, 1.317, 12.13], [8.081, 3.909, 23.739], [8.131, 9.167, 21.784], [0.225, 4.272, 18.532], [0.028, 0.407, 23.786], [4.266, 7.251, 19.849], [6.716, 0.411, 22.269], [2.266, 7.208, 16.042], [5.601, 2.16, 21.975], [6.711, 7.411, 22.266], [7.686, 8.399, 17.658], [8.842, 6.537, 16.954], [2.382, 2.26, 17.443], [3.076, 1.155, 13.568], [3.324, 4.686, 15.712], [7.047, 9.596, 15.999], [0.143, 0.315, 16.869], [5.596, 5.09, 14.596], [9.865, 4.694, 16.742], [5.431, 7.596, 16.322], [8.018, 6.3, 15.198], [8.195, 0.604, 15.883], [2.307, 10.06, 12.512], [10.182, 6.86, 13.706], [7.372, 3.319, 15.622], [4.504, 5.565, 18.019], [8.24, 2.8, 12.022], [4.29, 7.836, 14.034], [5.345, 2.575, 17.274], [3.618, 8.63, 15.644], [2.705, 9.037, 17.824]]}, "run_times": ["melt and quench of 2 cells with the learned potential PET-MAD, 64 runs (164 atoms): 1,951 to 5,797 s each on 4 vCPUs (AMD EPYC, Intel Xeon).", "r²SCAN relaxation, 128 runs (164 atoms): 260 to 1,866 s each on 16 vCPUs (AMD EPYC, Intel Xeon).", "HSE06 single point, 4 runs (164 atoms): 632 to 1,075 s each on 16 vCPUs (AMD EPYC, Intel Xeon)."]}